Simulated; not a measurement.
{"formula": "La3Pd4Si2", "space_group": "C2/m", "property": "electric field gradients and quadrupole couplings", "method": {"name": "r²SCAN", "program": "our DFT code", "known_error": "In our tests on 74 crystals, 83 quadrupole couplings of various elements lay typically 10% from the measured ones, and within 25% four times in five, though small ones can be far off."}, "notes": ["The gradients are for atoms at rest. Vzz is the tensor's principal value of largest size. A coupling is the size of eQVzz/h, for the isotope's tabulated quadrupole moment Q (Stone, IAEA, INDC(NDS)-0833, 2021). A site's number counts its element's sites in the structure's order."], "caution": "Some of these results are doubtful; see the notes after them.", "structure": {"cell": {"a": 11.228, "b": 4.308, "c": 8.634, "beta": 103.79}, "sites": [["La", "2a", 0, 0, 0], ["La", "4i", 0.3299, 0, 0.3303], ["Pd", "4i", 0.0578, 0, 0.3783], ["Pd", "4i", 0.2864, 0, 0.9253], ["Si", "4i", 0.3956, 0, 0.7144]], "relaxed_in": "r²SCAN", "starting_structure": "a calculated one from the Alexandria database"}, "values": {"sites": {"La1": {"Vzz_1e21_V_per_m2": -8.73, "asymmetry": 0.37, "Vzz_axis": "at 22° to its shortest bond (to Pd)", "isotope": "139La", "quadrupole_coupling_size_MHz": 43.5, "highest_NQR_line_MHz": 9.19}, "La2": {"Vzz_1e21_V_per_m2": -8.2, "asymmetry": 0.81, "Vzz_axis": "at 59° to its shortest bond (to Pd)", "isotope": "139La", "quadrupole_coupling_size_MHz": 40.8, "highest_NQR_line_MHz": 8.14}, "Pd1": {"Vzz_1e21_V_per_m2": -12.0, "asymmetry": 0.85, "isotope": "105Pd", "quadrupole_coupling_size_MHz": 192, "highest_NQR_line_MHz": 52.1}, "Pd2": {"Vzz_1e21_V_per_m2": -12.1, "asymmetry": 0.93, "isotope": "105Pd", "quadrupole_coupling_size_MHz": 193, "highest_NQR_line_MHz": 51.6}, "Si": {"Vzz_1e21_V_per_m2": 0.96, "asymmetry": 0.35}}}, "ground_state": {"method": "r²SCAN", "program": "our DFT code", "energy_above_hull_meV_per_atom": 39, "magnetic_order": "none"}, "notes_on_the_results": {"notes": ["The gradient at Pd1 and Pd2 is what is left of large parts that cancel. In our repeats of gradients over 0.3 × 10²¹ V/m² that passed our other checks, our DFT code's and VASP's sizes differed by over a quarter at 3 of 36 sites of Pd and 12 of 55 of Pt.", "At Pd1, Pd2 and Si, a coarser mesh of k-points may change the gradient by up to a quarter, or by 0.04 × 10²¹ V/m² where it is small.", "Where the asymmetry is near 1, Vzz's sign and axis say little."]}, "run_times": {"this_property": ["Our DFT code, r²SCAN single point with electric field gradients, 2 runs (9 atoms): 15 s (960 k-points) and 60 s (2,304 k-points) on 16 vCPUs."]}}